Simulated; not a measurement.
{"material": "amorphous SiO₂/largely crystalline HfO₂ with an oxide layer of 75% Mo and 25% Ba", "family": "dipole layers between amorphous silica and largely crystalline hafnia", "design": {"dopant": "Mo", "codopant": "Ba", "share": 25}, "added_cations_1e14_per_cm2": {"Ba": 1.81, "Mo": 5.44}, "method": "Learned potentials made this structure. NEP89 quenched the two films, and PET-MAD relaxed them, and then, with every mass set to 25 u, melted the middle of the stack at 5000 K, held it at 3200 K for 4.5 ps, cooled it to 1400 K in 9 ps and then to 100 K, and relaxed it. r²SCAN at 500 eV (PAW, Γ point, dipole correction) then relaxed it for up to 12 steps, towards 0.12 eV/Å. Atoms tagged 0 stayed where the potentials put them, and those tagged 2 moved as one body. The undoped stacks' and crystalline oxides' values were calculated beforehand in the DFT code, with the same PAW files. A threshold shift is the vacuum step of a blank, which is the same stack with a layer of HfO₂, less this stack's.", "check_against_measurements": "This method missed its check: for six elements, differences between mean shifts were 0.32 V off, where 0.25 was allowed and predicting no change gives 0.44. That supports a large change's direction, and not its size. The other quantities are unchecked. No measured shift was compared for Ba. No measured shift was compared for Mo.", "limits": "There is no silicon channel, gate metal or fixed charge, and the layer was put at the interface by hand. The potentials have no explicit long-range electrostatics. PET-MAD's energies favour large dipoles more than r²SCAN's do, so it probably exaggerates differences between layers. The slab's free faces can set its gap. The melt's height is fixed by an assumed volume for each oxide, which the added thickness mostly repeats.", "note": "This is one small glass. Its step scatters from glass to glass by 0.6 to 1.2 V, depending on the layer, so only the mean of many is a prediction. A state's shares are as the DFT code divides it among the atoms, and another division would give other shares.", "zero_of_the_shifts": "The blank only adds HfO₂ to HfO₂, which should shift nothing, yet its vacuum step lies 0.26 ± 0.05 V from that of the stack with no layer, for an unknown cause. So the zero of these shifts is unsure by about that much, and those from the blank were mostly more negative than the measured ones.", "threshold_shift_of_all_cells_V": {"mean": -0.727, "standard_error": 0.089, "cells": 125, "mean_from_the_stack_with_no_layer": -0.458}, "r2SCAN": {"vacuum_step_hafnia_less_silica_eV": -0.563, "slab_gap_eV": 2.389, "highest_filled_state_shares": {"O": 0.95, "Si": 0.0, "Hf": 0.05, "Mo": 0.0, "Ba": 0.0}, "lowest_empty_state_shares": {"O": 0.36, "Si": 0.0, "Hf": 0.01, "Mo": 0.63, "Ba": 0.0}, "threshold_shift_V": -0.321, "largest_force_left_eV_per_angstrom": 0.388, "dopants": {"Ba": {"effective_coordination_number": 6.09, "oxygen_bond_angstrom": 2.76, "share_of_its_oxygens_on_Si": 0.21, "share_of_its_oxygens_on_Hf": 0.14}, "Mo": {"effective_coordination_number": 3.73, "oxygen_bond_angstrom": 1.774, "share_of_its_oxygens_on_Si": 0.0, "share_of_its_oxygens_on_Hf": 0.36}}, "Si_O_Si_bridges": 48, "oxygens_on_one_Si": 0, "O_O_bonds": 0}, "structure_from_the_learned_potentials": {"cell_angstrom": [10.5, 10.5, 31.0], "elements": "O Si O O O O Si O O O Si O O Si O O Si Si Si O O Si O O O Si Si O Si O O O Si O O Si Si O O Si O Si O Si O O O O Si Si O O Si O O Si O O Si O O O O O O O Si O O O Si O O O Hf O O O O O Hf O O Hf O O Hf O O O Hf O O O Hf O O O Hf O Hf O O O O O O O O O O O Hf O O Hf Hf Hf O O Hf O O Hf Hf Hf Hf Hf Hf Hf O O O Hf Hf Hf O O O O O O Hf O O Mo Ba O O Mo O O O Mo Ba Mo O O Mo O Mo O O O O O O O O O O O", "tags": "0100100010110011011101001011001101001001100010000001001000010111011011111122122211121122122121122121112221121222221121222221212221111111211112121111111111111111111111111111", "positions_angstrom": [[7.891, 5.193, 6.61], [9.343, 1.79, 10.688], [6.822, 0.282, 8.34], [1.609, 0.13, 8.291], [1.876, 1.565, 10.58], [0.536, 1.276, 6.169], [8.693, 3.921, 7.274], [8.406, 7.182, 8.312], [3.511, 9.023, 12.254], [0.491, 7.145, 8.204], [8.826, 4.682, 10.388], [7.816, 1.706, 10.16], [2.058, 3.404, 5.66], [9.74, 7.282, 9.25], [9.687, 6.088, 10.394], [7.074, 8.932, 10.21], [4.563, 2.6, 8.549], [2.383, 7.991, 11.688], [3.287, 5.112, 11.774], [7.313, 5.008, 10.921], [5.439, 8.671, 8.044], [9.975, 9.341, 11.48], [3.94, 5.146, 5.522], [1.858, 6.798, 5.931], [3.057, 5.223, 10.165], [4.308, 0.776, 6.22], [6.04, 5.98, 11.239], [0.92, 8.704, 11.969], [6.03, 9.64, 9.194], [7.02, 7.79, 6.137], [6.045, 9.811, 12.46], [3.992, 1.134, 12.196], [7.302, 1.797, 8.606], [9.848, 8.731, 9.972], [4.41, 7.724, 5.776], [0.564, 7.515, 6.608], [7.108, 8.722, 11.825], [9.622, 7.086, 5.98], [4.414, 2.258, 5.472], [3.169, 2.238, 11.304], [9.824, 0.49, 11.571], [1.221, 1.483, 9.093], [6.127, 2.892, 8.647], [3.434, 6.524, 6.258], [4.908, 5.161, 12.104], [3.928, 3.719, 7.594], [5.436, 10.142, 5.863], [4.317, 1.161, 7.812], [8.194, 6.815, 6.731], [3.628, 3.622, 6.006], [8.135, 2.38, 7.322], [2.554, 6.476, 12.371], [0.884, 2.815, 6.59], [3.536, 6.479, 7.868], [10.138, 1.565, 9.304], [1.424, 10.497, 6.669], [8.848, 4.271, 8.835], [2.868, 0.084, 5.932], [5.616, 8.594, 6.427], [9.451, 3.371, 11.209], [0.703, 9.109, 6.35], [6.584, 7.218, 12.132], [2.828, 3.589, 12.17], [4.828, 10.169, 10.171], [10.112, 3.799, 6.501], [4.09, 2.664, 10.066], [3.662, 6.553, 9.449], [1.507, 2.741, 8.106], [5.241, 6.568, 9.936], [8.653, 8.846, 12.317], [4.581, 10.151, 11.789], [2.791, 7.781, 10.109], [4.804, 3.753, 19.901], [8.319, 5.999, 19.992], [10.114, 0.645, 23.999], [8.366, 10.029, 23.712], [10.078, 0.888, 21.821], [6.614, 9.707, 25.524], [8.365, 7.306, 23.52], [8.362, 2.056, 23.513], [6.442, 5.034, 20.086], [6.633, 0.931, 21.869], [6.606, 9.95, 18.021], [4.863, 8.56, 25.101], [10.146, 6.165, 21.82], [3.098, 3.441, 21.66], [1.362, 8.562, 25.105], [1.362, 4.783, 23.715], [3.072, 8.721, 21.656], [4.863, 10.03, 23.709], [8.363, 3.307, 25.099], [10.074, 3.493, 21.586], [8.364, 4.781, 23.712], [1.373, 6.26, 19.856], [8.357, 7.494, 21.376], [3.114, 2.014, 25.468], [3.118, 7.266, 25.477], [4.915, 0.98, 19.885], [6.613, 5.894, 24.003], [1.338, 0.966, 19.931], [3.127, 10.19, 20.176], [1.405, 8.986, 19.772], [4.861, 4.782, 23.713], [6.61, 7.266, 25.472], [6.612, 2.015, 25.466], [4.811, 6.277, 19.902], [6.34, 5.081, 18.002], [4.859, 7.307, 23.517], [3.09, 6.172, 21.84], [4.861, 2.056, 23.512], [10.11, 2.013, 25.471], [1.363, 10.031, 23.712], [3.113, 0.645, 23.997], [1.36, 7.309, 23.522], [4.86, 9.748, 15.667], [8.412, 2.334, 21.449], [8.365, 8.559, 25.103], [1.366, 2.36, 21.385], [3.112, 9.708, 25.525], [1.36, 2.058, 23.515], [4.862, 3.307, 25.098], [10.115, 9.706, 25.528], [10.11, 7.264, 25.481], [1.373, 7.572, 21.383], [10.113, 5.897, 24.006], [10.216, 10.136, 20.151], [1.361, 3.309, 25.101], [6.615, 0.644, 23.997], [3.112, 5.897, 24.005], [6.56, 10.134, 20.23], [10.081, 8.663, 21.55], [8.438, 9.753, 15.993], [4.859, 9.008, 19.959], [10.226, 4.986, 20.067], [4.832, 7.599, 21.432], [4.875, 2.339, 21.364], [6.612, 4.455, 25.526], [1.264, 10.446, 15.936], [9.625, 0.193, 18.136], [8.31, 8.945, 19.695], [6.546, 6.18, 21.849], [10.112, 4.454, 25.528], [3.075, 4.892, 20.158], [3.111, 4.455, 25.528], [2.494, 2.45, 15.434], [0.996, 1.673, 15.724], [6.322, 3.05, 14.902], [3.142, 0.937, 21.827], [7.792, 2.1, 17.027], [8.411, 8.956, 17.479], [8.816, 3.367, 19.379], [9.941, 5.319, 17.936], [4.845, 4.937, 15.61], [4.974, 0.017, 17.169], [1.939, 8.16, 16.964], [9.049, 1.985, 18.154], [3.402, 10.18, 18.018], [3.27, 5.03, 18.005], [9.086, 5.975, 16.53], [5.133, 1.693, 16.78], [4.769, 5.61, 17.223], [6.673, 8.679, 21.653], [0.047, 2.495, 17.287], [7.731, 7.28, 16.955], [9.982, 8.24, 17.758], [10.446, 1.945, 14.401], [10.299, 6.652, 15.524], [1.371, 3.741, 19.841], [8.273, 1.048, 19.878], [6.764, 3.471, 21.391], [8.301, 4.712, 15.634], [4.539, 7.323, 17.053]]}, "structure_after_r2SCAN": {"cell_angstrom": [10.5, 10.5, 31.0], "elements": "O Si O O O O Si O O O Si O O Si O O Si Si Si O O Si O O O Si Si O Si O O O Si O O Si Si O O Si O Si O Si O O O O Si Si O O Si O O Si O O Si O O O O O O O Si O O O Si O O O Hf O O O O O Hf O O Hf O O Hf O O O Hf O O O Hf O O O Hf O Hf O O O O O O O O O O O Hf O O Hf Hf Hf O O Hf O O Hf Hf Hf Hf Hf Hf Hf O O O Hf Hf Hf O O O O O O Hf O O Mo Ba O O Mo O O O Mo Ba Mo O O Mo O Mo O O O O O O O O O O O", "tags": "0100100010110011011101001011001101001001100010000001001000010111011011111122122211121122122121122121112221121222221121222221212221111111211112121111111111111111111111111111", "positions_angstrom": [[7.891, 5.193, 6.61], [9.345, 1.802, 10.695], [6.822, 0.282, 8.34], [1.609, 0.13, 8.291], [1.877, 1.566, 10.58], [0.536, 1.276, 6.169], [8.693, 3.921, 7.274], [8.406, 7.182, 8.312], [3.482, 9.048, 12.21], [0.491, 7.145, 8.204], [8.827, 4.693, 10.384], [7.818, 1.716, 10.156], [2.058, 3.404, 5.66], [9.74, 7.282, 9.25], [9.694, 6.094, 10.389], [7.061, 8.918, 10.209], [4.563, 2.6, 8.549], [2.368, 8.002, 11.66], [3.281, 5.133, 11.786], [7.304, 5.027, 10.877], [5.439, 8.671, 8.044], [9.96, 9.333, 11.469], [3.94, 5.146, 5.522], [1.858, 6.798, 5.931], [3.034, 5.224, 10.178], [4.308, 0.776, 6.22], [6.04, 5.982, 11.234], [0.902, 8.684, 11.963], [6.03, 9.64, 9.194], [7.02, 7.79, 6.137], [6.036, 9.809, 12.446], [4.01, 1.162, 12.183], [7.302, 1.797, 8.606], [9.843, 8.731, 9.959], [4.41, 7.724, 5.776], [0.564, 7.515, 6.608], [7.099, 8.716, 11.828], [9.622, 7.086, 5.98], [4.414, 2.258, 5.472], [3.162, 2.246, 11.286], [9.811, 0.468, 11.532], [1.221, 1.483, 9.093], [6.127, 2.892, 8.647], [3.434, 6.524, 6.258], [4.906, 5.147, 12.082], [3.928, 3.719, 7.594], [5.436, 10.142, 5.863], [4.317, 1.161, 7.812], [8.194, 6.815, 6.731], [3.628, 3.622, 6.006], [8.135, 2.38, 7.322], [2.548, 6.499, 12.365], [0.884, 2.815, 6.59], [3.536, 6.479, 7.868], [10.142, 1.574, 9.306], [1.424, 10.497, 6.669], [8.848, 4.271, 8.835], [2.868, 0.084, 5.932], [5.616, 8.594, 6.427], [9.461, 3.388, 11.17], [0.703, 9.109, 6.35], [6.563, 7.218, 12.137], [2.863, 3.587, 12.192], [4.827, 10.182, 10.166], [10.112, 3.799, 6.501], [4.082, 2.685, 10.06], [3.645, 6.547, 9.449], [1.507, 2.741, 8.106], [5.217, 6.57, 9.943], [8.645, 8.83, 12.301], [4.58, 10.154, 11.786], [2.767, 7.779, 10.085], [3.867, 3.694, 19.026], [7.401, 5.886, 19.118], [9.198, 0.589, 23.132], [7.451, 9.973, 22.845], [9.156, 0.829, 20.972], [5.699, 9.651, 24.657], [7.449, 7.249, 22.653], [7.446, 2.0, 22.646], [5.515, 4.964, 19.2], [5.735, 0.872, 21.007], [5.724, 9.874, 17.232], [3.948, 8.503, 24.234], [9.223, 6.097, 20.944], [2.185, 3.381, 20.795], [0.447, 8.505, 24.238], [0.447, 4.726, 22.848], [2.144, 8.648, 20.797], [3.947, 9.974, 22.843], [7.447, 3.25, 24.232], [9.16, 3.433, 20.707], [7.448, 4.724, 22.846], [0.438, 6.188, 18.994], [7.451, 7.39, 20.51], [2.199, 1.958, 24.602], [2.202, 7.209, 24.61], [4.016, 0.881, 19.05], [5.698, 5.838, 23.137], [0.405, 0.889, 19.091], [2.198, 10.113, 19.338], [0.477, 8.898, 18.902], [3.945, 4.726, 22.846], [5.694, 7.21, 24.605], [5.697, 1.958, 24.6], [3.903, 6.235, 19.005], [5.371, 5.068, 17.119], [3.944, 7.25, 22.65], [2.182, 6.106, 20.962], [3.945, 2.0, 22.646], [9.194, 1.957, 24.605], [0.447, 9.975, 22.845], [2.197, 0.589, 23.131], [0.444, 7.252, 22.656], [4.123, 10.292, 14.879], [7.517, 2.247, 20.566], [7.449, 8.502, 24.236], [0.454, 2.304, 20.526], [2.196, 9.651, 24.658], [0.444, 2.002, 22.648], [3.946, 3.25, 24.232], [9.199, 9.649, 24.661], [9.195, 7.207, 24.614], [0.444, 7.495, 20.522], [9.197, 5.84, 23.14], [9.288, 10.053, 19.326], [0.446, 3.253, 24.234], [5.699, 0.587, 23.13], [2.196, 5.841, 23.138], [5.677, 10.042, 19.416], [9.164, 8.593, 20.717], [7.527, 9.653, 15.169], [3.951, 8.943, 19.114], [9.313, 4.899, 19.165], [3.917, 7.53, 20.568], [3.963, 2.277, 20.491], [5.697, 4.399, 24.66], [0.487, 10.458, 14.978], [8.788, 0.039, 17.283], [7.408, 8.817, 18.853], [5.618, 6.097, 20.967], [9.197, 4.398, 24.662], [2.15, 4.834, 19.288], [2.196, 4.399, 24.662], [2.138, 2.277, 14.993], [0.505, 1.708, 14.982], [5.057, 2.992, 14.422], [2.227, 0.882, 20.961], [7.042, 1.932, 16.09], [7.433, 8.817, 16.627], [7.995, 3.206, 18.46], [9.029, 5.215, 17.053], [3.833, 5.224, 14.805], [4.094, 0.151, 16.548], [0.955, 8.134, 16.178], [8.27, 1.831, 17.248], [2.445, 10.183, 17.189], [2.311, 5.199, 17.148], [8.121, 5.908, 15.685], [4.33, 1.857, 16.584], [3.833, 5.822, 16.443], [5.769, 8.594, 20.817], [-0.697, 2.354, 16.415], [6.701, 7.209, 16.02], [8.981, 8.021, 16.872], [10.29, 2.265, 13.546], [9.287, 6.522, 14.592], [0.474, 3.666, 18.961], [7.399, 0.922, 19.008], [5.867, 3.382, 20.457], [7.31, 4.632, 14.852], [3.646, 7.554, 16.335]]}, "run_times": ["melt and quench of 2 cells with the learned potential PET-MAD, 64 runs (172 atoms): 2,215 to 5,011 s each on 4 vCPUs (AMD EPYC, Intel Xeon).", "r²SCAN relaxation, 128 runs (172 atoms): 112 to 2,247 s each on 16 vCPUs (AMD EPYC, Intel Xeon).", "HSE06 single point, 4 runs (172 atoms): 556 to 752 s each on 16 vCPUs (AMD EPYC, Intel Xeon)."]}